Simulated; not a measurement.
{"formula": "BaSrGe", "space_group": "P4/nmm", "property": "electric field gradients and quadrupole couplings", "method": {"name": "r²SCAN", "program": "dft", "known_error": "In our tests on 74 crystals, 83 quadrupole couplings of various elements lay typically 10% from the measured ones, and within 25% four times in five, though small ones can be far off."}, "notes": ["The gradients are for atoms at rest. Vzz is the tensor's principal value of largest size. A coupling is the size of eQVzz/h, for the isotope's tabulated quadrupole moment Q (Stone, IAEA, INDC(NDS)-0833, 2021)."], "caution": "The crystal's structure or ground state is in some doubt; see the notes after the results.", "values": {"sites": {"Ba": {"Vzz_1e21_V_per_m2": 2.95, "asymmetry": 0.0, "Vzz_axis": "along c (towards a neighbouring Ge)", "isotope": "137Ba", "quadrupole_coupling_size_MHz": 16.8, "highest_NQR_line_MHz": 8.42}, "Sr": {"Vzz_1e21_V_per_m2": 0.23, "asymmetry": 0.0, "isotope": "87Sr", "quadrupole_coupling_size_MHz": 1.67, "highest_NQR_line_MHz": 0.279}, "Ge": {"Vzz_1e21_V_per_m2": 0.25, "asymmetry": 0.0, "isotope": "73Ge", "quadrupole_coupling_size_MHz": 1.21, "highest_NQR_line_MHz": 0.201}}}, "structure": {"origin_choice": 2, "cell": {"a": 5.279, "c": 8.106}, "sites": [["Ba", "2c", 0.25, 0.25, 0.3736], ["Sr", "2a", 0.75, 0.25, 0], ["Ge", "2c", 0.25, 0.25, 0.7723]], "relaxed_in": "r²SCAN", "starting_structure": "a calculated one, made by putting other elements into a structure from the Materials Project or the Crystallography Open Database and relaxing it with the learned potential PET-OMat"}, "ground_state": {"method": "r²SCAN", "program": "dft", "energy_above_hull_meV_per_atom": 35, "magnetic_order": "none"}, "notes_on_the_results": {"notes": ["The remaining notes are on the crystal's structure and ground state.", "The crystal lies 35 meV per atom above another structure of this formula, one built by analogy with a form of BaCaGe, in space group Pnma.", "In r²SCAN, a gap as narrow as this crystal's is often half the real one, or less."]}, "run_times": {"this_property": ["r²SCAN single point with electric field gradients (6 atoms, 1,694 k-points): 10 s on 16 vCPUs (AMD EPYC).", "r²SCAN single point with electric field gradients (6 atoms, 810 k-points): 19 s on 4 vCPUs (AMD EPYC).", "Together these used 3.9 vCPU-minutes."]}}